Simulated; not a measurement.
{"formula": "RuGa2", "space_group": "Fddd", "property": "point defect", "of": {"defect": "Al on Ga's site"}, "method": {"name": "HSE06 supercell at one k-point, with the atoms held where r²SCAN left them after a search in PBEsol, and corrected for its size", "program": "VASP 6.6.1, with our DFT code for the band gap and the permittivities, and pydefect 0.10.1 for the correction", "known_error": "This sort of defect wasn't checked systematically, but donors' levels deeper than 0.1 eV were 0.3 eV from measured ones on average, and anion vacancies' 0.5 eV."}, "notes": ["Charges from +2 to −2 were calculated, in a supercell of 48 atoms whose images lie 9.5 Å apart. There, at one mean-value k-point, away from Γ, VASP relaxed 13 defect structures with PBEsol, and then, with r²SCAN, the best at each charge that the defect held. A relaxation stops, often at its first step in the second functional, once it is predicted to gain under 4 meV more in the first or 8 meV in the second, and that gain is counted. One that runs out of steps may have up to 50 meV left. The size correction (after Kumagai and Oba) uses a static permittivity of 39 to 95 by axis.", "VASP then ran HSE06 on one of the defect's structures and on the perfect cell, with the atoms held. Those are the states that were stable in r²SCAN or might become so, and the hybrid hasn't tested any other charge. The valence-band top is the perfect cell's highest level, moved by r²SCAN's step from its k-point to the true top, and the gap of 0.6 eV is HSE06's by our DFT code.", "An electron that might trap itself beside it wasn't sought. Only the nearest neighbours are listed, so longer bonds may be left out.", "The remaining notes are on the crystal's structure and ground state.", "In an intermetallic compound, boride, carbide or silicide of a transition metal, the gap in r²SCAN can be too wide as well as too narrow."], "structure": {"origin_choice": 2, "cell": {"a": 4.726, "b": 8.186, "c": 8.682}, "sites": [["Ru", "8a", 0.125, 0.125, 0.125], ["Ga", "16f", 0.125, 0.4556, 0.125]], "relaxed_in": "r²SCAN", "starting_structure": "a calculated one from the Materials Project"}, "values": {"host_band_gap_eV": 0.58, "stable_charges": [0], "transition_levels": []}, "ground_state": {"method": "r²SCAN", "program": "our DFT code", "energy_above_hull_meV_per_atom": 0, "magnetic_order": "none"}, "notes_on_the_results": {"notes": ["The defect is neutral at every Fermi level, with no level found in the gap. No positive state was found to be stable in the gap. No negative state was found to be stable in the gap.", "Counting from the valence-band top, the study from r²SCAN's energies, in the same gap, has no level in the gap.", "At a charge of 0, it has 5 Ru at 2.55 to 2.75 Å and 5 Ga at 2.58 to 2.79 Å, where Ga had 5 Ru at 2.56 to 2.74 Å and 5 Ga at 2.58 to 2.77 Å."]}, "run_times": {"this_property": ["Our DFT code, r²SCAN single point (6 atoms, 5×5×5 k-mesh): 5 s on 4 vCPUs (AMD EPYC).", "Our DFT code, HSE06 single point with band energies (6 atoms, 6×6×6 k-mesh, bands at 5 k-points): 66 s on 16 vCPUs (AMD EPYC).", "Our DFT code, r²SCAN single point with band energies (6 atoms, 6×6×6 k-mesh, bands at 4 k-points): 6 s on 4 vCPUs (AMD EPYC).", "Our DFT code, r²SCAN DFPT Γ-point phonons, permittivity and Born charges with their ground state (6 atoms, 256 k-points, 11×11×11 k-mesh for the density and further k-points of its own for the field's response): 62 s on 16 vCPUs (AMD EPYC).", "pydefect, finite-size charge corrections, 12 runs: 2 to 3 s each on 4 vCPUs (AMD EPYC), summing to 33 s.", "Its runs, timed or not, include those on the perfect crystal, and the semilocal search for the defect's structures."]}}